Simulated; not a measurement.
{"formula": "Ba2YbTaO6", "space_group": "Fm-3m", "property": "relaxed structure and ground state", "method": {"name": "PBE+D3", "program": "dft", "in_general": "The crystal is relaxed with density functional theory in a plane-wave PAW code, using PBE+D3, with spin. That is PBE, a GGA functional, with the D3(BJ) correction for dispersion forces. DFT starts from a learned potential's guess (PET-MAD or PET-OMat) where that lies near the starting structure, and from the starting structure too where the guess goes far. A few collinear magnetic orders are tried wherever a moment survives, and the relaxation keeps the starting symmetry unless such an order lowers it. All this is at 0 K, for perfectly ordered crystals, without zero-point energy, spin–orbit coupling or a Hubbard U.", "caveats": ["The ground state's runs didn't search the filling of the open d or f shell, so a state of lower energy, perhaps with a gap, may have been missed."]}, "notes": ["Yb's 4f electrons are in the valence. Functionals often place such levels poorly, and we haven't tested PBE+D3 on them."], "caution": "Some of these results are doubtful; see the notes after them.", "values": {"volume_Å3_per_atom": 14.9, "density_g_per_cm3": 8.08, "formation_energy_eV_per_atom": -3.106, "band_gap_eV": 0.0, "magnetic_order": "ferromagnetic", "net_spin_moment_μB_per_formula_unit": 1.0, "largest_atomic_spin_moment_μB": 0.84}, "structure": {"cell": {"a": 8.416}, "sites": [["Ba", "8c", 0.25, 0.25, 0.25], ["Yb", "4a", 0, 0, 0], ["Ta", "4b", 0.5, 0.5, 0.5], ["O", "24e", 0.2625, 0, 0]], "relaxed_in": "PBE+D3", "starting_structure": "a measured one from the Crystallography Open Database", "before_relaxation": {"space_group": "Fm-3m", "cell": {"a": 8.39}, "sites": [["Ba", "8c", 0.25, 0.25, 0.25], ["Yb", "4a", 0, 0, 0], ["Ta", "4b", 0.5, 0.5, 0.5], ["O", "24e", 0.263, 0, 0]]}}, "measured": ["Measured at an unlisted temperature: a = 8.390 Å (Taira and Hinatsu, Journal of Solid State Chemistry 150, 31, 2000; COD 1522005). The relaxed volume is 0.9% larger. In the measured cell, the relaxed fractional coordinates put every atom within 0.01 Å of its measured place."], "notes_on_the_results": {"notes": ["Relaxed Ba₂YbTaO₆: space group Fm-3m, 10 atoms in the primitive cell, 14.90 Å³ per atom, 8.08 g/cm³", "Neighbours: Ba has 12 O at 2.98 Å [BaO₁₂ cuboctahedron]. Yb has 6 O at 2.21 Å [YbO₆ octahedron]. Ta has 6 O at 2.00 Å [TaO₆ octahedron]. O has 1 Ta at 2.00 Å, 1 Yb at 2.21 Å and 4 Ba at 2.98 Å. The shortest Ba–Yb distance is 3.64 Å and Ba–Ta 3.64 Å.", "Formation energy: −3.106 eV per atom, from bcc Ba (space group Im-3m), fcc Yb (space group Fm-3m), bcc Ta (space group Im-3m) and O₂ molecules.", "Magnetism: ferromagnetic, with a net moment of 1.00 μB per formula unit (μ₀M = 0.078 T). The moments within atomic spheres, whose radii are about 0.4 of each atom's shortest bond and so grow with it, are Yb 0.84 μB.", "This is the lowest state found from 11 collinear starts. On one structure close to the final one, rougher runs with fewer k-points give the states these energies in meV per Yb, by the share of Yb–Yb pairs that are opposed: half at 5.95 Å, −25; 2/3 at 5.95 Å, −19.9; parallel, 0. With each relaxed and with the full k-points, the best other state lies 7.3 meV per Yb higher.", "The starting symmetry leaves electrons in a partly filled degenerate level, so strains that split it were tried too, and led to this state.", "Parallel spins gain 26 meV per Yb on leaving the crystal's symmetry, under which the electrons share a degenerate level's orbitals equally. That comes from filling some of those orbitals rather than others, together with the distortion, and mostly from the filling if the atoms hardly move.", "Spin–orbit coupling, which is left out here, splits an f shell's levels by itself, so the real crystal may have no such gain and no such distortion.", "That distortion strains the crystal by up to 0.3%, which is averaged out in the structure above.", "Band gap (PBE+D3): none, so it is a metal. The density of states at the Fermi level, averaged over about 0.1 eV, is 0.84 per eV per atom. Its spin polarisation is 100%, in favour of the minority spin. It is a half-metal: the majority spin has a gap of 3.24 eV, with the Fermi level 0.31 eV above the gap's lower edge."]}, "run_times": {"this_calculation": ["PBE+D3 single point, 16 runs: from 3 s (10 atoms, 5×5×5 k-mesh, light settings) to 3.0 min (20 atoms, 64 k-points, spin-polarised, light settings) on 4 vCPUs, summing to 12 min.", "PBE+D3 single point, 2 runs (20 atoms, spin-polarised): 11 s (64 k-points, light settings) and 68 s (432 k-points) on 16 vCPUs (AMD EPYC).", "PBE+D3 relaxation (10 atoms, 7×7×7 k-mesh, spin-polarised, 6 steps): 78 s on 4 vCPUs (Intel Xeon).", "PBE+D3 relaxation, 6 runs (spin-polarised): from 19 s (10 atoms, 600 k-points, 2 steps) to 15 min (20 atoms, 147 k-points, 8 steps) on 16 vCPUs, summing to 26 min.", "PBE+D3 relaxation, with its SCF unconverged (20 atoms, 147 k-points, spin-polarised, 1 step): 3.3 min on 16 vCPUs (Intel Xeon).", "PBE+D3 single point with band energies (10 atoms, 600 k-points, bands at 145 k-points, spin-polarised): 15 s on 16 vCPUs (AMD EPYC).", "PBE+D3 single point with band energies (10 atoms, 600 k-points, bands at 3 k-points, spin-polarised): 87 s on 4 vCPUs (Intel Xeon).", "s-dftd3, D3 dispersion energies at several volumes (10 atoms): 1 s on 4 vCPUs (AMD EPYC).", "Together these used 9.3 vCPU-hours."]}}